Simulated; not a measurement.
{"formula": "CoSe2", "space_group": "Pnnm", "property": "Bader charges", "method": {"name": "r²SCAN, with Bader's analysis of the density", "program": "our DFT code", "known_error": "In our tests on over 100 crystals, our DFT code's and VASP's mean charges of an element differed by 0.01 e in the median, and by about 0.3 e at most, in perchlorates, where our DFT code's match a calculation with all the electrons."}, "notes": ["A Bader charge is not an oxidation state: in a salt it's usually smaller, and in an alloy it also counts how the atoms share the space.", "Our own script averages the atoms' charges, and gives any maximum of the density on a bond between two like atoms of a non-metal or metalloid to those atoms.", "Electrons between the atoms, as in an electride, count as an atom's unless the density has a maximum there.", "The remaining notes are on the crystal's structure and ground state.", "Without a U, r²SCAN can turn an insulating sulfide or selenide with moments into a metal, as r²SCAN did GaV₄S₈ in our tests, though most such metals had no gap in HSE06 either.", "r²SCAN can give a metal moments that are too large, or that the real one lacks, and can choose the wrong order."], "values": {"mean_charges_e": {"Co": 0.56, "Se": -0.28}, "mean_basin_volumes_Å3": {"Co": 10.9, "Se": 20.6}}, "structure": {"cell": {"a": 4.854, "b": 5.884, "c": 3.656}, "sites": [["Co", "2a", 0, 0, 0], ["Se", "4g", 0.2058, 0.375, 0]], "relaxed_in": "r²SCAN", "starting_structure": "a calculated one from the Materials Project"}, "ground_state": {"method": "r²SCAN", "program": "our DFT code", "energy_above_hull_meV_per_atom": 0, "magnetic_order": "ferromagnetic"}, "run_times": {"this_property": ["Our DFT code, r²SCAN single point with Bader charges (6 atoms, 840 k-points, spin-polarised): 3.0 min on 4 vCPUs (AMD EPYC)."]}}